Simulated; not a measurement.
{"formula": "LaPO4", "space_group": "P2_1/c", "property": "the elastic constants, and the bulk, shear and Young's moduli", "method": {"name": "small strains, starting from the crystal as relaxed in LDA", "program": "our DFT code", "run_in": "LDA", "as_run": ["Our DFT code strained the relaxed crystal, in LDA."], "in_general": "The cell is strained slightly along each independent direction, its atoms are relaxed, and the elastic constants are read from the stresses, in the ground state's own method and magnetic order. The moduli are Hill's means for a dense polycrystal at 0 K. They say how a perfect crystal gives at first, and nothing of when it yields or breaks. Our DFT code, VASP or ABINIT gives the forces and stresses, and our own scripts fit the constants to them. Outside our DFT code they also relax the atoms, and they correct VASP's stress for its cutoff."}, "notes": ["Our DFT code strained the relaxed crystal, in LDA."], "values": {"bulk_modulus_in_GPa": 127, "shear_modulus_in_GPa": 58, "Young's_modulus_in_GPa": 150}, "structure": {"cell": {"a": 6.414, "b": 6.988, "c": 8.173, "beta": 126.57}, "sites": [["La", "4e", 0.178, 0.1598, 0.2807], ["P", "4e", 0.3092, 0.6647, 0.1954], ["O", "4e", 0.1145, 0.6671, 0.6187], ["O", "4e", 0.1965, 0.506, 0.2515], ["O", "4e", 0.3297, 0.6094, 0.0233], ["O", "4e", 0.4129, 0.2167, 0.1268]], "relaxed_in": "LDA", "starting_structure": "a measured one from the Crystallography Open Database"}, "notes_on_the_results": {"notes": ["Elastic constants in GPa (atoms relaxed under strains of about 1%, x along a and y in the plane of a and b): C₁₁ = 274, C₁₂ = 78.0, C₁₃ = 73.8, C₂₂ = 232, C₂₃ = 75.5, C₃₃ = 210, C₄₄ = 49.6, C₅₅ = 45.6, C₆₆ = 48.5, C₁₅ = −2.5, C₂₅ = −18.7, C₃₅ = −18.2, C₄₆ = −14.4.", "A polycrystal, by Hill's mean: bulk modulus 127 GPa, shear modulus 57.5 GPa, Young's modulus 150 GPa, Poisson's ratio 0.30."]}, "run_times": {"this_calculation": ["Our DFT code, LDA relaxation in a fixed cell for the elastic constants, 9 runs (24 atoms, 72 k-points): from 5 s (1 step) to 94 s (6 steps) on 16 vCPUs, summing to 6.3 min."]}}